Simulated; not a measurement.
{"material": "amorphous La₅₈Ba₄₂ oxide", "nominal_atomic_percent": {"Ba": 18.34, "La": 25.33, "O": 56.33}, "how_its_cells_were_made": "The learned potential PET-MAD-S 1.6 cooled 6 melts of about 103 atoms (starting temperature 3900 to 4500 K) at 86 to 270 K/ps, with its pressure corrected to DFT's, to 45% of their starting temperature, and then to 300 K in a few ps. VASP, in r²SCAN+rVV10 without spin, then relaxed each glass's atoms and volume at 0 K. Springs kept the hot anions from pairing. So fast a quench leaves more disorder than a real glass has, and the composition may really crystallise or unmix.", "cell": "Number 5 of 6. One cell's values scatter about the glass's.", "atoms_in_the_cell": {"Ba": 19, "La": 26, "O": 58}, "structure": {"method": "A learned potential's quench, last relaxed in r²SCAN+rVV10 by our DFT code.", "cubic_cell_side_angstrom": 12.752, "positions_angstrom": {"Ba": [[4.31, 12.13, 6.47], [7.74, 4.9, 0.26], [1.25, 2.15, 12.37], [7.52, 10.58, 2.48], [2.4, 3.95, 8.57], [8.25, 7.16, 4.22], [12.59, 4.04, 5.79], [6.53, 2.7, 9.98], [1.93, 5.08, 2.65], [0.64, 1.05, 2.8], [3.53, 9.09, 9.21], [12.3, 8.05, 3.64], [8.04, 3.73, 6.5], [7.22, 12.0, 11.77], [10.26, 7.96, 0.97], [7.67, 1.75, 2.52], [3.13, 0.56, 9.55], [11.93, 4.87, 12.71], [4.26, 3.34, 5.62]], "La": [[4.84, 8.53, 5.39], [5.67, 6.19, 8.18], [0.05, 10.29, 8.11], [7.65, 9.63, 7.64], [6.38, 7.91, 11.33], [10.23, 1.46, 12.32], [1.94, 10.5, 3.67], [0.15, 11.17, 11.85], [10.6, 4.24, 2.96], [10.77, 7.01, 6.87], [4.55, 1.93, 0.11], [11.17, 3.4, 8.98], [9.76, 12.57, 8.67], [3.61, 11.28, 12.66], [4.73, 8.22, 1.68], [1.29, 8.18, 0.34], [1.66, 7.1, 6.48], [10.11, 0.95, 5.34], [12.72, 6.99, 9.92], [9.0, 6.24, 9.74], [9.94, 9.54, 10.79], [10.48, 10.43, 5.38], [0.96, 0.68, 6.56], [3.66, 5.42, 12.03], [4.44, 0.07, 3.19], [10.95, 11.29, 2.04]], "O": [[9.33, 12.48, 3.42], [9.32, 5.89, 2.1], [3.22, 3.7, 0.89], [9.67, 5.06, 7.76], [11.74, 2.59, 11.16], [2.01, 11.53, 7.78], [11.02, 5.32, 10.42], [2.32, 0.04, 4.59], [10.63, 8.08, 9.02], [0.05, 5.73, 7.82], [12.24, 1.65, 4.96], [4.91, 0.07, 11.23], [2.17, 9.83, 11.5], [6.64, 2.61, 0.02], [12.2, 8.86, 6.25], [11.21, 5.99, 4.75], [5.7, 6.56, 0.27], [2.35, 8.4, 4.59], [7.17, 5.03, 10.37], [6.46, 6.91, 6.1], [8.86, 11.62, 6.68], [0.32, 2.58, 8.03], [9.7, 3.1, 1.05], [6.27, 8.46, 3.41], [11.66, 12.06, 6.99], [2.13, 4.94, 5.45], [12.67, 6.68, 1.6], [9.25, 2.93, 4.39], [5.37, 9.94, 7.22], [9.2, 8.62, 6.16], [1.79, 12.67, 11.49], [12.74, 3.47, 2.14], [3.76, 7.24, 7.23], [9.69, 1.97, 7.5], [11.99, 0.17, 0.56], [11.44, 11.25, 9.95], [12.04, 8.61, 11.59], [5.6, 1.71, 4.19], [5.57, 9.7, 12.69], [6.1, 12.58, 1.58], [9.89, 9.33, 3.22], [3.0, 0.44, 1.41], [12.36, 11.17, 3.96], [1.38, 5.89, 11.48], [2.98, 9.83, 1.66], [5.65, 3.9, 7.7], [4.52, 6.9, 10.26], [8.83, 1.09, 10.5], [12.74, 9.9, 1.36], [3.05, 1.79, 7.19], [3.01, 6.8, 1.12], [4.35, 10.74, 4.37], [8.71, 7.55, 11.74], [8.34, 10.81, 9.59], [3.58, 2.98, 10.78], [9.4, 10.68, 0.24], [7.24, 7.82, 9.07], [1.3, 8.36, 8.52]]}}, "density": {"method": "The volume that VASP's r²SCAN+rVV10 gave after the learned potential's quench.", "known_error": "It was 4% from the measured density (root mean square) in 45 oxide glasses and dense films.", "g_per_cm3": 5.72}, "thermal_conductivity": {"method": "Calculated by the harmonic theory of Allen and Feldman, in r²SCAN+rVV10 without spin, by our plane-wave PAW DFT code. That relaxed the cell's atoms again at its volume, to 0.003 eV/Å, and found its force constants by perturbation theory, at 500 eV and Γ. They were interpolated to 4×4×4 wavevectors, with the long-ranged forces of the Born charges. A mode's diffusivity sums its couplings to the others by the heat flux, and we gave that sum's delta function a Gaussian's standard deviation of 0.65 meV, which is four spacings of the lower half of the modes. The modes have Bose–Einstein statistics, and the structure is frozen at every temperature. Anharmonicity, the long free paths of sound waves, any electrons' heat and a film's interfaces are left out.", "known_error": "It usually reads low, and it failed its check on films. For about 55 bulk oxide glasses at room temperature, it gave a median 0.8 of the measured value, and 0.65 to 1.1 for eight in ten. About a quarter of those were measured as diffusivities, which we multiplied by our own heat capacities. For 19 oxide and nitride films the median was 0.8 too, but that range was 0.5 to 1.6, and it predicted the changes between one laboratory's films no better than assuming none. In–Zn and In–Ga–Zn oxides read 0.45 to 0.75, and no oxide of Hf or Zr could be checked. Other temperatures are nearly unchecked, and the cold values can be much lower still, as Si₃N₄'s was at 100 K.", "cautions": ["Some of these results are doubtful; see the notes after them."], "at_300_k_w_per_m_k": 0.61, "along_x_y_and_z_at_300_k_w_per_m_k": [0.611, 0.605, 0.616], "by_temperature_w_per_m_k": {"100 K": 0.408, "150 K": 0.502, "200 K": 0.557, "250 K": 0.59, "300 K": 0.61, "400 K": 0.634, "500 K": 0.645, "600 K": 0.652}, "notes_on_the_results": {"cautions": ["In this cell, the Bragg reflections are near or over our limit for a glass, so there may be some crystalline order.", "In this cell, some interpolated modes away from Γ are imaginary, and are left out."]}}, "dielectric_response": {"method": "Perturbation theory in r²SCAN+rVV10 by our DFT code, on a shifted 2×2×2 mesh, with the ions' part from the harmonic modes at Γ. One soft mode can dominate that part in a cell.", "known_error": "These weren't themselves checked against measurements. In 356 oxide cells both constants were a median 2% above those of a method in VASP, whose static constant erred by about 25% against measured oxides. That one was 1.6 to 1.8 times too high for five of nine films with much La or Zr, and only 0.4 to 0.6 of the four highest measured constants, those of Nb₂O₅, SrTa₂O₆, LaLuO₃ and a bismuth borate.", "electronic_dielectric_constant": 3.97, "static_dielectric_constant": 24.2, "mean_born_charges_e": {"Ba": 2.65, "La": 3.88, "O": -2.61}}, "notes_on_the_results": {"remarks": ["1 of the 6 melts showed Bragg peaks at first, and ended amorphous only when cooled again, faster."]}, "run_times": ["r²SCAN+rVV10 relaxation, perturbation theory with a field and Allen–Feldman sums in our DFT code (103 atoms): 2,099 s on 16 vCPUs (AMD EPYC)."]}